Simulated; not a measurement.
{"title": "A matched pair for the selective deposition of Ru: Ru(cymene)(chd), with no inhibitor, on oxidised TiN and on SiO₂", "precursor": "Ru(cymene)(chd) [(1,3-cyclohexadiene)(p-cymene)ruthenium]", "co-reactant": "H₂ [hydrogen]", "series": ["Selective deposition: Ru(cymene)(chd) [(1,3-cyclohexadiene)(p-cymene)ruthenium], with no inhibitor, on two surfaces. The first is each member in turn, and the second is amorphous SiO₂ with 4.1 OH per nm²", "Selective deposition: each precursor, with no inhibitor, on two surfaces. The first is TiN(111), with a full layer of O in the places of the next N, and H on one O in three, and the second is amorphous SiO₂ with 4.1 OH per nm²"], "method": "Plane-wave PAW DFT, on periodic slabs. Learned potentials quenched any glass and proposed the poses and paths, and r²SCAN+rVV10 refined the lowest, so it gives the structures, bond lengths and charges. The other functionals' energies are single points on those structures, with hybrids only where the slab has a gap. A lower pose or path may exist, and only a few sorts of first reaction were searched.", "known_errors": "Such calculations failed our test of whether they predict a measured selectivity. A kinetic rule, which we fixed beforehand, turned their energies into a call of growth on one surface, on the other, or with no selectivity. It was right for 22 of 50 published cases (44%), where always saying “no selectivity” is right for 25. Of the 25 selective cases it got 6 and had 3 backwards, and it called 9 of the other 25 selective. Where all the functionals agreed it was right for 19 of 38. On 24 further cases it got 11, as does that same guess. This tests the slabs, the energies and that rule together, and says nothing of any one energy's accuracy. The simpler comparisons of rates that are given here weren't tested themselves, and neither they nor the methods' agreement should be read as a forecast of whether or where a film grows. Each surface is one small, ideal patch, which is taken to stay as it is. A rate is that of the most reactive site that was found, however scarce, so a face with few such sites can seem as reactive as one with many. Steps, grain boundaries, dirt, later reactions, the precursor's decomposition in the gas and the growth of nuclei are left out, so a ratio of first steps' rates isn't a film's selectivity. This method's transition states missed our check against measurements: r²SCAN+rVV10 put 18 of 19, mostly of small molecules on silicon and metals, lower against the gas than experiments do, and was off by 0.38 eV on average (76% of their mean size, or 3.7 decades in a rate at 250 °C), and rev-vdW-DF2 by 0.30 eV (59%). A second check judged r²SCAN+rVV10's mean errors by pass marks that we fixed beforehand. Its measurements are mostly of small molecules, and its desorptions mostly of weakly bound ones, near 200 K. The 55 free-energy barriers to desorption from metals were 22% off, mostly too high, which passes, but is no better than guessing one value for all (rev-vdW-DF2 was 30% off, mostly too low, and misses). Without Au and Ag r²SCAN+rVV10's error is 32%, which would miss. The 31 on bare oxides and graphite were 18% off, which passes (rev-vdW-DF2 was 29% off, and misses). The 20 prefactors of desorption were 1.5 decades off, mostly too high, which only just passes, but is no better than guessing one value for all. The 16 free-energy barriers to a first reaction on metals were 26% off, mostly too low, which misses (rev-vdW-DF2 was 26% off, mostly too low, and misses). The 14 free-energy barriers to a layer's decomposition on metals were 51% off, mostly too high, which misses, and is no better than guessing one value for all (rev-vdW-DF2 was 50% off, and misses). The worst was four times too high, in a perfect layer that left its fragments no free site, and 3 more layers gave no value. The 10 chances that a precursor reacts at a collision were 4.2 decades off, too high in 8, which misses, and is no better than guessing one value for all (rev-vdW-DF2 was 4.0 decades off, too high in 8, and misses). About half of those references are our estimates from the dose that saturates a face, whereas the calculation is for its best site. The 12 chances that H₂ or CH₄ reacts at a collision with a metal were 1.6 decades off, too high in 12, which passes (rev-vdW-DF2 was 1.0 decades off, too high in 10, and passes). The 43 full layers' densities were 27% off, which misses. On metals the outcome was right for 42 of 43 molecules that react on heating, and 18 of 27 that leave whole, which misses. Another 5 of its slowest cases hadn't ended. No rate was checked for a precursor of Mo, Ru or Hf, on a native oxide, or for any precursor on a layer. Our oxidised TiN ends in a closed, ordered layer, in which each O is bonded to three Ti, with no terminal OH or open Ti. In r²SCAN+rVV10 at 250 °C, eight inhibitors reacted 3 to 26 decades more slowly on it than on our amorphous TiO₂, so a real, disordered oxide on TiN may be far more reactive. The SiO₂ slab isn't in its lowest form. The values here count from the slab as it was prepared, unless they say otherwise.", "definitions": "Energies are electronic ones, in eV, with no zero-point term. A binding energy, a top and a reaction energy count from the surface and the molecule apart, and are negative where they lie lower. A reaction's top is its highest saddle, or what stands in for one, and its products may lie higher still. Its barrier is that top above the whole molecule's bound state, as it's given. No barrier was searched between that state and the gas or a path's start, so the desorption barrier is taken as the binding's size. A reaction's values are those of the site where its path was followed, and its product may lie lower at another. A table of the fastest reaction's rates takes each method's own fastest at each temperature. Where an earlier saddle is given, though, it does lie between the gas and the bound state, and the top is the highest after it. A star marks what is bound to the surface, and ·H a molecule or ligand that has taken up a hydrogen.", "rates": {"about": "Rates are by transition-state theory, from each named method's energies on r²SCAN+rVV10's structures, with a value for each temperature. The spread is the range of the methods' logarithms. rev-vdW-DF2 and optB88-vdW are close kin, so their agreement shows little. Gases are ideal, with their translation, rigid rotation, symmetry number and spin. Calculated vibrations are r²SCAN+rVV10's harmonic ones, of the whole molecule and of the surface's light atoms that it engages. A small imaginary one counts as real, and any under 50 cm⁻¹ is raised to that. Estimated vibrations come from a rule of ours, which turns a gas's rigid motions into soft vibrations and is fitted to calculated ones, so their prefactors are only typical ones. On 919 calculated states, most of them outside that fit, it misses the free energy's thermal part by 12% on average (about 13-fold in a rate at 280 °C), and by far more with bulky ligands, so it's shifted to match a like calculated state where there is one. Where H₂ meets a precursor's fragment, the estimate for a top or an added product is instead the median of the like calculated ones, which misses those by 7% on average. Every site is taken to cover 0.2 nm², to match the calculated one, to ignore its neighbours and to trap each molecule that strikes it while it's empty. Desorption follows from that by detailed balance. Where an earlier saddle lies between the gas and the bound molecule, desorption has to cross that too. “At once” marks a constant over kT/h, about 10¹³ s⁻¹, where this theory fails and no spread is given. A reaction's rate is how fast an unreacted site is converted for good, if that were its only reaction. A product can fall back until its by-product leaves, or until a further step uses it up, which is assumed to take a second. Only the time that a site spends unreacted is counted, so a rate can exceed that step's. The rate includes the wait for a molecule, so it can't exceed the collisions, and methods that all reach that limit may still differ on the barrier. Tunnelling, other conformers and a weakly bound molecule's free gliding are left out, so the spread isn't the whole error. These are single steps on an ideal face, and not rates of growth.", "celsius": [150, 250, 350], "pressures_Pa": {"precursor": 10, "co-reactant": 100}}, "surfaces": {"oxidised TiN": {"is": "TiN(111), with a full layer of O in the places of the next N, and H on one O in three", "note": "The full, ordered layer is an idealised ending.", "work_function_eV": {"r²SCAN+rVV10": 3.53}}, "SiO₂": {"is": "amorphous SiO₂ with 4.1 OH per nm²", "note": "This is one patch of 1.5 nm² of one glass, whose sites differ from each other and from other patches'. It has strained small rings, and hollows about 5 Å deep.", "slab's_band_edges_from_the_vacuum_eV": {"r²SCAN+rVV10": {"highest_filled": -8.15, "lowest_empty": -1.93}, "HSE06-D3(BJ)": {"highest_filled": -9.09, "lowest_empty": -1.75}}}}, "precursor_on_the_clean_surfaces": {"SiO₂": {"cell": "1.45 nm², 101 atoms before the gas, 1×1 k-points and 540 eV", "whole_molecule": {"shortest_distances_Å": {"its Ru to the face's H": 2.72}, "its_most_stretched_bond": "Ru–C, by 3%", "bader_charge_of_the_bound_molecule_e": 0.1, "binding_energy_eV": {"r²SCAN+rVV10": -1.28, "rev-vdW-DF2": -1.12, "optB88-vdW": -1.56, "HSE06-D3(BJ)": -1.37, "ωB97M-V": -1.41, "spread": "0.44 eV (34%)"}, "vibrations": "calculated", "desorption": {"log10_prefactor_per_second_at_250_C": 19.0, "log10_rate_constant_per_second": {"r²SCAN+rVV10": [5.4, 8.0, 9.8], "rev-vdW-DF2": [9.5, 11.0], "optB88-vdW": [2.0, 5.2, 7.4], "HSE06-D3(BJ)": [4.3, 7.1, 9.0], "ωB97M-V": [3.8, 6.8, 8.7]}}}, "fastest_reaction_by_r²SCAN+rVV10_at_250_C": {"equation": "O–H* + Ru(cymene)(chd) → O–Ru(cymene)(chd·H)*", "doubts": ["Some of these results are doubtful; see the notes after them."], "sort": "addition of the face's O–H to its chd ligand and its Ru", "lengths_at_its_top_Å": {"O–H, parting": 2.16, "H–C, forming": 1.1, "Ru–O, forming": 3.05}, "bader_charge_of_the_gas's_atoms_at_its_end_e": 0.79, "barrier_eV": {"r²SCAN+rVV10": 0.64, "rev-vdW-DF2": 0.65, "optB88-vdW": 0.58, "HSE06-D3(BJ)": 0.71, "ωB97M-V": 0.65, "spread": "0.13 eV (20%)"}, "reaction_energy_eV": {"r²SCAN+rVV10": -1.26, "rev-vdW-DF2": -1.03, "optB88-vdW": -1.51, "HSE06-D3(BJ)": -1.16, "ωB97M-V": -1.32, "spread": "0.48 eV (38%)"}, "vibrations": "calculated", "log10_prefactor_per_second_at_250_C": 12.0, "notes_on_the_results": {"doubts": ["By r²SCAN+rVV10 at 250 °C its product mostly falls back, so its rate rests on the assumed further step, and would be higher if that is quicker.", "Its saddle is very loose, or another motion's."]}}, "other_reactions": [{"equation": "O–H* + Ru(cymene)(chd) → O–Ru(chd)(cymene·H)*", "doubts": ["Some of these results are doubtful; see the notes after them."], "r²SCAN+rVV10": {"reaction_energy_eV": -0.98}, "notes_on_the_results": {"doubts": ["At 250 °C its product mostly falls back.", "A path with a saddle 0.20 eV lower was passed over, for its poorer product or its other stages.", "Its reaction energy is that of a lower form of the product, to which no way was calculated."]}}, {"equation": "Ru(cymene)(chd) → Ru(cymene)* + chd, with further changes of bonds", "doubts": ["Some of these results are doubtful; see the notes after them."], "notes_on_the_results": {"doubts": ["Its saddle is very loose, or another motion's.", "Bonds other than its own changed too, and the energies include that."]}}]}}, "co_reactant_on_the_clean_surface": {"oxidised TiN": {"cell": "0.93 nm², 112 atoms before the gas, 3×3 k-points and 540 eV", "whole_molecule": {"shortest_distances_Å": {"its H to the face's H": 2.23}, "bader_charge_of_the_bound_molecule_e": 0.0, "binding_energy_eV": {"r²SCAN+rVV10": -0.08, "rev-vdW-DF2": -0.08, "optB88-vdW": -0.1, "spread": "0.02 eV"}, "vibrations": "calculated", "desorption": {"log10_prefactor_per_second_at_250_C": 12.7, "log10_rate_constant_per_second": {"r²SCAN+rVV10": [12.8, 12.8, 12.8], "rev-vdW-DF2": [12.8, 12.8, 12.8], "optB88-vdW": [12.6, 12.6, 12.6], "spread": [0.2, 0.2, 0.2]}}}, "fastest_reaction_by_r²SCAN+rVV10_at_250_C": {"equation": "OH* + H₂ → H* + H₂O", "sort": "condensation of its H–H with the face's O–H group", "lengths_at_its_top_Å": {"H–H, parting": 1.14, "H–O, forming": 1.04, "Ti–H, forming": 1.76}, "barrier_eV": {"r²SCAN+rVV10": 2.64, "rev-vdW-DF2": 2.62, "optB88-vdW": 2.71, "spread": "0.09 eV (3%)"}, "top_eV": {"r²SCAN+rVV10": 2.56, "rev-vdW-DF2": 2.54, "optB88-vdW": 2.6, "spread": "0.06 eV (2%)"}, "reaction_energy_with_the_by_product_in_the_gas_eV": {"r²SCAN+rVV10": 1.66, "rev-vdW-DF2": 1.53, "optB88-vdW": 1.62, "spread": "0.13 eV (8%)"}, "desorption_barrier_of_the_by_product_eV": {"r²SCAN+rVV10": 0.65, "rev-vdW-DF2": 0.59, "optB88-vdW": 0.62, "spread": "0.06 eV (9%)"}, "vibrations": "calculated", "log10_prefactor_per_second_at_250_C": 10.5}, "log10_rate_of_the_fastest_reaction_per_site_per_second": {"r²SCAN+rVV10": [-27.7, -21.6, -17.6], "rev-vdW-DF2": [-27.4, -21.4, -17.4], "optB88-vdW": [-28.1, -22.0, -17.9], "spread": [0.7, 0.6, 0.5]}, "other_reactions": [{"equation": "H₂ → H* + H*", "r²SCAN+rVV10": {"top_eV": 2.7, "reaction_energy_eV": 1.2}}]}}, "co_reactant_on_what_the_precursor_leaves_at_250_C": {"oxidised TiN": {"the_fragment": "It's the product of Ru(cymene)(chd) → Ru(cymene)* + chd, with further changes of bonds. The fragment is taken as given. By r²SCAN+rVV10 at 250 °C and 10 Pa it forms at 10^-7.3 s⁻¹ for each site. That first reaction has doubts of its own. An atom that is called the face's may be the fragment's.", "cell": "0.93 nm², 137 atoms before the gas, 3×3 k-points and 540 eV", "doubts": ["Some of these results are doubtful; see the notes after them."], "whole_molecule": {"shortest_distances_Å": {"its H to the face's Ru": 1.7}, "its_most_stretched_bond": "H–H, by 20%", "bader_charge_of_the_bound_molecule_e": 0.04, "binding_energy_eV": {"r²SCAN+rVV10": -0.41, "rev-vdW-DF2": -0.34, "optB88-vdW": -0.3, "spread": "0.11 eV (27%)"}, "vibrations": "calculated", "desorption": {"log10_prefactor_per_second_at_250_C": 14.5, "log10_rate_constant_per_second": {"r²SCAN+rVV10": [7.3, 8.7, 9.6], "rev-vdW-DF2": [7.8, 9.1, 10.0], "optB88-vdW": [8.7, 9.8, 10.6], "spread": [1.4, 1.1, 1.0]}}}, "fastest_reaction_by_r²SCAN+rVV10_at_250_C": {"equation": "RuH(cymene)* + H₂ → RuH(H₂)* + cymene, with the co-reactant's H–H bond parted", "doubts": ["Some of these results are doubtful; see the notes after them."], "sort": "displacement of the fragment's cymene", "lengths_at_its_top_Å": {"Ru–C, parting": 2.24, "Ru–H, forming": 2.37}, "barrier_eV": {"r²SCAN+rVV10": 1.16, "rev-vdW-DF2": 1.3, "optB88-vdW": 1.09, "spread": "0.21 eV (18%)"}, "vibrations": "calculated", "log10_prefactor_per_second_at_250_C": 14.6, "notes_on_the_results": {"doubts": ["A stretch of its way has no located saddle, and a higher one may lie there.", "One of its bonds parts where no saddle was located, so its saddle is that of another stage.", "On its path the molecule comes near its periodic image, so the values include that contact."]}}, "other_reactions": [{"equation": "RuH(cymene)* + H₂ → RuH₂(cymene)* + H*, with that H on an atom that held the fragment", "r²SCAN+rVV10": {"earlier_saddle_on_the_way_to_the_bound_molecule_eV": 0.22, "reaction_energy_eV": -0.13}, "notes_on_the_results": {"doubts": ["At 250 °C its product mostly falls back.", "The bound molecule, or a like form of it, lies on its path, past a saddle at +0.22 eV in r²SCAN+rVV10. That saddle counts in the rate from the gas and in desorption, though another way in might be lower. The top that is given is the highest after it, and its vibrations are estimated."]}}, {"equation": "RuH(cymene)* + H₂ → RuH₂(cymene·H)*, with further changes of bonds", "doubts": ["Some of these results are doubtful; see the notes after them."], "r²SCAN+rVV10": {"reaction_energy_eV": 0.39}, "notes_on_the_results": {"doubts": ["A stretch of its way has no located saddle, and a higher one may lie there.", "Bonds other than its own changed too, and the energies include that."]}}], "notes_on_the_results": {"doubts": ["The face has rearranged under the bound molecule, in that 1 of its Ru–O bonds parted. The binding includes that, and no barrier to it was searched for.", "The bound molecule has a bond far longer than in the gas (H–H, by 20%), so it's only loosely called whole."]}}}, "comparison": {"about": "These are calculated steps on ideal slabs, and no forecast of whether or where a film grows, even where the methods agree. A rule that we built on such steps called 22 of 50 published cases of selective deposition rightly (44%), where always saying “no selectivity” gets 25. What follows comes from the same states as the rates above. The precursor's uptake is how often an empty site gains it for at least a second. Where the bound molecule stays that long, every collision is assumed to count, less any that a calculated saddle before that state turns back. Otherwise it's the collisions times the chance of its likeliest reaction that leaves its central atom there. It has a range where a product can fall back or carry that atom off, or where the whole molecule, if it ignored its neighbours, would fill most sites but leaves within a second, as the further step that uses that state up takes a second or no time. Where r²SCAN+rVV10 has a by-product leave within that second, its calculated exit is the further step, and gives no range.", "log10_of_the_precursor's_uptake_on_oxidised TiN_over_that_on_SiO₂": {"r²SCAN+rVV10": ["-9.5 to 7.1", "-9.0 to 5.1", "-7.2 to 4.8"], "rev-vdW-DF2": ["-11.1 to 3.2", "-8.5 to 4.6", "-6.7 to 4.0"], "optB88-vdW": ["-7.3 to 4.1", "-8.2 to 4.9", "-7.2 to 4.1"], "spread": [3.9, 0.8, 0.8]}, "at_250_C": "By r²SCAN+rVV10, on oxidised TiN the precursor is taken up by reacting (Ru(cymene)(chd) → Ru(cymene)* + chd, with further changes of bonds), at about 10^-7 s⁻¹, or at about 10^0 s⁻¹ if the product of another path (O–H* + Ru(cymene)(chd) → O–Ru(cymene)(chd·H)*), which can fall back, is used up at once. On SiO₂ the precursor is taken up by reacting (O–H* + Ru(cymene)(chd) → O–Ru(cymene)(chd·H)*), at about 10^-5 s⁻¹, or at about 10^2 s⁻¹ if that product, which can fall back, is used up at once. On SiO₂ that reaction may have an easier way than the one that is given, so the rate may be too low. Its calculated uptake is left undecided between the two by all 3 methods."}, "run_times": {"about": "Measured hours of all the calculations that this pair draws on, most of which other records share. A card is a GPU.", "programs": ["dft", "dft", "PET-MAD-S 1.6.0", "dft-python", "simple-dftd3 1.7"], "r²SCAN+rVV10": {"core_hours": 3447.87}, "rev-vdW-DF2": {"core_hours": 87.78}, "optB88-vdW": {"core_hours": 107.31}, "HSE06-D3(BJ)": {"core_hours": 36.95, "card_hours": 0.09}, "ωB97M-V": {"core_hours": 254.81, "card_hours": 0.21}, "searches, and other runs": {"core_hours": 705.56, "card_hours": 0.33}}}